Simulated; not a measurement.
{"formula": "Mo", "space_group": "Im-3m", "property": "sound speeds, the Debye temperature, and rough estimates of the thermal conductivity", "method": {"name": "Christoffel's equation for sound, starting from the crystal as relaxed in vdW-DF2", "program": "VASP 6.6.1", "run_in": "vdW-DF2", "by_quantity": ["Debye temperature, longitudinal speed of sound, transverse speed of sound: vdW-DF2, from the elastic constants"], "in_general": "The elastic constants, from strained cells in the ground state's own method, give the speeds and the Debye temperature. Cahill's model gives the conductivity of a glass, and Slack's formula a rough one for the crystal, with no scattering calculated and the anharmonicity guessed from Poisson's ratio. In our test on 51 measured crystals, with r²SCAN's elastic constants, Slack's was typically off by a factor of 2.6, either way. The ground state's own program gives the stresses. Our own scripts fit the elastic constants to them, and apply the published formulas."}, "structure": {"cell": {"a": 3.227}, "sites": [["Mo", "2a", 0, 0, 0]], "relaxed_in": "vdW-DF2", "starting_structure": "a measured one from the Crystallography Open Database"}, "values": {"longitudinal_sound_speed_of_a_polycrystal_in_km/s": 6.19, "shear_sound_speed_of_a_polycrystal_in_km/s": 3.3, "Debye_mean_of_the_sound_speeds_in_km/s": 3.68, "highest_sound_speed_in_any_direction_in_km/s": 6.5, "lowest_sound_speed_in_any_direction_in_km/s": 3.05, "acoustic_impedance_of_a_polycrystal_in_MRayl": 58.8, "Debye_temperature_from_the_elastic_constants_in_K": 428, "least_lattice_thermal_conductivity_at_300_K_by_Cahill's_model_in_W/(m_K)": 0.94, "lattice_thermal_conductivity_at_300_K_by_Slack's_formula_in_W/(m_K)": null}, "notes_on_the_results": {"notes": ["Sound, from the elastic constants by VASP's vdW-DF2: in a polycrystal 6.19 km/s lengthwise and 3.30 in shear, from a bulk modulus of 226 GPa, a shear modulus of 104 GPa and a density of 9.49 g/cm³. Its acoustic impedance is 58.8 MRayl.", "The three waves' speeds in km/s are 6.50, 3.05 and 3.05 along a. Over all directions they range from 3.05 to 6.50.", "Debye temperature: 428 K, from a mean speed of 3.68 km/s, which is over the single crystal's directions and weights the slowest waves most.", "Cahill's model gives 0.94 W/(m K) at 300 K for the conductivity that its lattice would have as a glass, which is roughly the least that it could have.", "In vdW-DF2 it is a metal, whose electrons carry and scatter heat, so Slack's estimate is left out."]}, "run_times": {"this_calculation": ["The learned potential PET-OMat, finite-difference Hessian to precondition DFT's relaxation, 2 runs (1 atom): 1 s each on 4 vCPUs (Intel Xeon).", "VASP, vdW-DF2 relaxation in a fixed cell for the elastic constants, 2 runs (1 atom, 29×29×29 k-mesh, 1 step): 75 s to 2.6 min each on 16 vCPUs (AMD EPYC).", "Together these used 62 vCPU-minutes."]}}